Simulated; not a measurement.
{"formula": "Eu4OCl6", "space_group": "P6_3mc", "property": "orbital make-up of the electronic states", "method": {"name": "r²SCAN+rVV10, with Löwdin's projections of the states", "program": "our DFT code", "known_error": "In our tests on 61 crystals, our DFT code and VASP agreed within 0.05 eV on a centre and 1 point on a share nine times in ten, but another choice of orbitals often changes a share by 10 to 60% of itself, and typically moves a centre by 0.1 eV, or by 0.3 for an early metal's d and 0.7 for a metal's p."}, "notes": ["Our DFT code projects the states on free atoms' orbitals, made orthogonal by Löwdin's method, and our own script averages over energy, so counts and shares are approximate.", "A shell's centre is the mean energy of the middle 80% of its filled states, over all its element's atoms, and its marks are the means around their 10% and 90% points. Its count includes its share of the bonds, so a formally empty shell has one too.", "What a shell has below the lowest energy that is counted, as in the 2s bands of N, O and F, is left out, so its count can be short.", "Energies are from the valence-band top, and states are counted down to −12 eV. A shell may have gaps between its marks, so its centre is a mean and needn't be a level. Weight in a distant band can pull a mark far out, and the centre too.", "The shares of the highest filled and the lowest empty state are means over any states that are degenerate with them. Those within 0.3 eV can differ, since a flatter band nearby can outweigh that state.", "The rest of the states lies in shells that aren't named, such as most elements' outer s, or in no orbital, as between the atoms. At the lowest empty state it is so large that the named shells are a poor description. Most metals' empty p shells aren't projected on, so their neighbours' counts and shares take in part of that weight.", "The d shell of Eu is wide enough to take in part of the neighbours' states, so its weight in the filled states can be too high.", "These states are calculated without spin–orbit coupling, which would split Eu 4f.", "The remaining notes are on the crystal's structure and ground state.", "r²SCAN can make the volume of a compound of divalent Eu 5% too small.", "r²SCAN puts europium's filled 4f states too high, so the real gap may be much wider than r²SCAN's.", "r²SCAN+rVV10 can choose the wrong magnetic order, or give one to a crystal that really has none."], "values": {"filled_shells": {"Eu 5d": {"electrons_per_atom": 0.9, "centre_eV": -5.94, "lower_mark_eV": -7.1, "upper_mark_eV": -3.6}, "Eu 4f": {"electrons_per_atom": 7.0, "centre_eV": -0.22, "lower_mark_eV": -0.3, "upper_mark_eV": -0.1}, "O 2p": {"electrons_per_atom": 4.8, "centre_eV": -4.51, "lower_mark_eV": -5.4, "upper_mark_eV": -4.3}, "Cl 3p": {"electrons_per_atom": 5.4, "centre_eV": -5.97, "lower_mark_eV": -7.0, "upper_mark_eV": -5.1}}, "shares_within_0.3_eV_of_the_valence_band_top_percent": {"Eu 4f": 98, "Eu 5d": 1}, "shares_within_0.3_eV_of_the_conduction_band_bottom_percent": {"Eu 5d": 76, "Cl 3p": 3, "Eu 4f": 2, "O 2p": 1, "the rest": 19}, "shares_of_the_highest_filled_state_percent": {"Eu 4f": 95, "O 2p": 2, "Cl 3p": 2, "Eu 5d": 1}, "shares_of_the_lowest_empty_state_percent": {"Eu 5d": 6, "Eu 4f": 2, "Cl 3p": 1, "the rest": 92}, "other_spins_edge_below_the_valence_band_top_eV": 4.2, "other_spins_edge_above_the_conduction_band_bottom_eV": 0.44, "top_and_bottom_have_opposite_spins": false}, "structure": {"cell": {"a": 9.348, "c": 7.056}, "sites": [["Eu", "2b", "1/3", "2/3", 0], ["Eu", "6c", 0.1962, 0.8038, 0.434], ["O", "2b", "1/3", "2/3", 0.329], ["Cl", "6c", 0.1408, 0.8592, 0.0399], ["Cl", "6c", 0.4678, 0.5322, 0.7205]], "relaxed_in": "r²SCAN+rVV10", "starting_structure": "a measured one from the Crystallography Open Database"}, "ground_state": {"method": "r²SCAN+rVV10", "program": "our DFT code", "energy_above_hull_meV_per_atom": 0, "magnetic_order": "ferromagnetic"}, "run_times": {"this_property": ["Our DFT code, r²SCAN+rVV10 single point with density of states (22 atoms, 36 k-points, 392-point k-mesh for the density of states, spin-polarised): 2.5 min on 16 vCPUs (AMD EPYC)."]}}